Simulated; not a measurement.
{"formula": "PbCrO4", "space_group": "P2_1/c", "property": "the elastic constants, and the bulk, shear and Young's moduli", "method": {"name": "small strains, starting from the crystal as relaxed in vdW-DF-cx", "program": "VASP 6.6.1", "run_in": "vdW-DF-cx", "as_run": ["VASP strained the relaxed crystal, in vdW-DF-cx."], "in_general": "The cell is strained slightly along each independent direction, its atoms are relaxed, and the elastic constants are read from the stresses, in the ground state's own method and magnetic order. The moduli are Hill's means for a dense polycrystal at 0 K. They say how a perfect crystal gives at first, and nothing of when it yields or breaks. Our DFT code, VASP or ABINIT gives the forces and stresses, and our own scripts fit the constants to them. Outside our DFT code they also relax the atoms, and they correct VASP's stress for its cutoff."}, "notes": ["VASP strained the relaxed crystal, in vdW-DF-cx."], "structure": {"cell": {"a": 6.772, "b": 7.42, "c": 8.71, "beta": 127.21}, "sites": [["Pb", "4e", 0.1757, 0.1452, 0.2781], ["Cr", "4e", 0.3216, 0.666, 0.201], ["O", "4e", 0.1415, 0.6537, 0.6249], ["O", "4e", 0.196, 0.509, 0.2516], ["O", "4e", 0.345, 0.6005, 0.0305], ["O", "4e", 0.3934, 0.2139, 0.1124]], "relaxed_in": "vdW-DF-cx", "starting_structure": "a measured one from the Crystallography Open Database"}, "values": {"bulk_modulus_in_GPa": 50, "shear_modulus_in_GPa": 22, "Young's_modulus_in_GPa": 58}, "notes_on_the_results": {"notes": ["Elastic constants in GPa (atoms relaxed under strains of about 1%, x along a and y in the plane of a and b): C₁₁ = 113, C₁₂ = 22.2, C₁₃ = 32.0, C₂₂ = 92.8, C₂₃ = 33.2, C₃₃ = 76.7, C₄₄ = 25.9, C₅₅ = 14.0, C₆₆ = 17.5, C₁₅ = 2.0, C₂₅ = −6.7, C₃₅ = −2.6, C₄₆ = −7.7.", "A polycrystal, by Hill's mean: bulk modulus 50.2 GPa, shear modulus 22.1 GPa, Young's modulus 57.9 GPa, Poisson's ratio 0.31."]}, "run_times": {"this_calculation": ["The learned potential PET-OMat, finite-difference Hessian to precondition DFT's relaxation, 9 runs (24 atoms): 8 to 12 s each on 4 vCPUs (AMD EPYC), summing to 91 s.", "VASP, vdW-DF-cx relaxation in a fixed cell for the elastic constants, 9 runs (24 atoms, 60 k-points): from 6.3 min (2 steps) to 16 min (4 steps) on 32 vCPUs, summing to 1.7 h.", "Together these used 54 vCPU-hours."]}}